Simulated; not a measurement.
{"formula": "MgZn2Al", "space_group": "Cmcm", "property": "plasma frequency and Fermi velocity", "method": {"name": "r²SCAN", "program": "The DFT code and BoltzTraP2 26.3.1", "known_error": "In our tests on 28 metals, its plasma frequencies missed the measured ones by 13% in the median and were mostly too high, most of all in the magnets Fe and FeSn, at 1.7 and 2.6 times the measured."}, "notes": ["BoltzTraP2 interpolated the bands from 1777 irreducible k-points. The sums over the Fermi surface are at 300 K, without spin–orbit coupling. The plasma frequency is Drude's, unscreened. All electrons are taken to have one mean free path λ, which isn't calculated. Correlations that make electrons heavier are left out."], "structure": {"cell": {"a": 4.146, "b": 9.8, "c": 6.715}, "sites": [["Mg", "4c", 0, 0.0731, 0.25], ["Zn", "8f", 0, 0.3764, 0.0587], ["Al", "4c", 0, 0.7819, 0.25]], "relaxed_in": "r²SCAN", "starting_structure": "a calculated one from the Alexandria database"}, "values": {"plasma_frequency_eV": 5.89, "rms_fermi_velocity_1e5_m_per_s": 11.0, "resistivity_times_mean_free_path_1e-16_ohm_m2": 16.6, "lowest_plasma_frequency_eV": 4.74, "highest_plasma_frequency_eV": 7.16, "resistivity_times_mean_free_path_along_best_axis_1e-16_ohm_m2": 11.5, "resistivity_times_mean_free_path_along_worst_axis_1e-16_ohm_m2": 24.2}, "ground_state": {"method": "r²SCAN", "program": "dft", "energy_above_hull_meV_per_atom": 99, "magnetic_order": "none"}, "notes_on_the_results": {"notes": ["The plasma frequency is 7.16 eV along a, 5.51 along b and 4.74 along c, with a root mean square of 5.89. On their own k-mesh, these sums have 0.19 states per eV and atom at the Fermi level.", "The resistivity times λ is 11.5 × 10⁻¹⁶ Ω m² along a, 19.1 along b and 24.2 along c, with a harmonic mean of 16.6."]}, "run_times": {"this_property": ["r²SCAN single point with band energies (8 atoms, 320 k-points, bands at 108 k-points): 22 s on 4 vCPUs (Intel Xeon).", "r²SCAN single point with band energies, 6 runs (8 atoms, 320 k-points): from 6 s (bands at 264 k-points) to 34 s (bands at 1,777 k-points) on 16 vCPUs, summing to 2.0 min.", "BoltzTraP2, band interpolation and Boltzmann transport, 4 runs (8 atoms, 6 bands): from 12 s (108 irreducible k-points) to 24 s (1,777 irreducible k-points) on 4 vCPUs (AMD EPYC), summing to 63 s.", "Together these used 37 vCPU-minutes."]}}